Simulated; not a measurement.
{"formula": "AgZnPO4", "space_group": "P2_1/c", "property": "point defect", "of": {"defect": "F on O's site", "site": ["O", "4e", 0.0709, 0.1221, 0.1905]}, "method": {"name": "HSE06 supercell at one k-point, with the atoms held where r²SCAN left them after a search in PBEsol, and corrected for its size", "program": "VASP 6.6.1, with our DFT code for the band gap and the permittivities, and pydefect 0.10.1 for the correction"}, "notes": ["The remaining notes are on the crystal's structure and ground state.", "r²SCAN puts Cu's and Ag's filled d levels too high, so such a compound's gap is typically 0.8 to 1.5 eV too narrow, and can close."], "caution": "Some of these results are doubtful; see the notes after them.", "values": {"host_band_gap_eV": 3.59, "stable_charges": [1, -1], "transition_levels": [{"charges": "+1/-1", "above_valence_band_eV": 3.11, "below_conduction_band_eV": 0.49}]}, "structure": {"cell": {"a": 5.119, "b": 10.447, "c": 8.871, "beta": 124.08}, "sites": [["Ag", "4e", 0.1705, 0.1058, 0.4843], ["Zn", "4e", 0.3429, 0.6579, 0.5262], ["P", "4e", 0.3853, 0.1059, 0.2066], ["O", "4e", 0.0709, 0.1221, 0.1905], ["O", "4e", 0.3509, 0.671, 0.1155], ["O", "4e", 0.351, 0.1645, 0.0377], ["O", "4e", 0.4771, 0.5371, 0.7237]], "relaxed_in": "r²SCAN", "starting_structure": "a measured one from the Crystallography Open Database"}, "ground_state": {"method": "r²SCAN", "program": "our DFT code", "energy_above_hull_meV_per_atom": 0, "magnetic_order": "none"}, "notes_on_the_results": {"notes": ["Charges from +1 to −1 were calculated, in a supercell of 112 atoms whose images lie 12.5 Å apart. There, at one mean-value k-point, away from Γ, VASP relaxed 13 defect structures with PBEsol, and then, with r²SCAN, the best at each charge that the defect held. A relaxation stops, often at its first step in the second functional, once it is predicted to gain under 4 meV more in the first or 8 meV in the second, and that gain is counted. One that runs out of steps may have up to 50 meV left. The size correction (after Kumagai and Oba) uses a static permittivity of 5.9 to 7.4 by axis. Of three sites it is on the one that is lowest at a charge of +1, by 0.06 and 0.16 eV in PBEsol. Its other charges were started only there, and on another site its levels may differ. Of the four sites that O has, only three were calculated.", "VASP then ran HSE06 on three of the defect's structures and on the perfect cell, with the atoms held. Those are the states that were stable in r²SCAN or might become so, and the hybrid hasn't tested any other charge. The valence-band top is the perfect cell's highest level, moved by r²SCAN's step from its k-point to the true top, and the gap of 3.6 eV is HSE06's by our DFT code.", "As the Fermi level rises through the gap, the defect's charge goes from +1 to −1. (+1/−1) lies 3.11 eV above the valence-band top and 0.49 eV below the conduction-band bottom. It takes more than one electron at once (negative U), and there the charge 0 lies 0.35 eV higher by a hydrogen-like estimate.", "Counting from the valence-band top, the study from r²SCAN's energies, in the same gap, has (+1/−1) at 2.88 eV.", "At a charge of +1, it has 1 P at 1.61 Å, where O had 1 P at 1.54 Å and 1 Zn at 1.94 Å (of which 1 Zn is now 2.26 Å away), and one Ag atom has moved 0.7 Å away from the defect's site. At a charge of −1, it has 1 Zn at 2.06 Å and 3 Ag at 2.43 to 2.66 Å, where O had 1 P at 1.54 Å, 1 Zn at 1.94 Å and 1 Ag at 2.37 Å (of which 1 P is now 3.86 Å away), and lies 2.8 Å off the site, and one Ag atom has moved 1.5 Å towards the defect's site.", "At a charge of −1 it has moved so far that it is really an interstitial beside a vacancy. Only the nearest neighbours are listed, so longer bonds may be left out.", "HSE06 often makes so wide a gap too narrow, by a few tenths of an eV or, in the widest, by over 2 eV, so levels may lie further from one edge or both than is given, and one just inside the true gap may be missed.", "The remaining notes are on the crystal's structure and ground state.", "An estimate puts this formula's other structure higher. It rests on a stored DFT result in our DFT code's r²SCAN+rVV10, shifted by a fit to the scale of our DFT code's r²SCAN. Only the shift depends on a structure that a learned potential relaxed."], "on_the_method": {"known_error": "Twenty donors' levels were 0.13 eV from measured ones on average, but the eight deeper than 0.1 eV were 0.3 off and the worst 1.2."}}, "run_times": {"this_property": ["Our DFT code, r²SCAN single point (28 atoms, 36 k-points): 16 s on 4 vCPUs (Intel Xeon Platinum 8488C).", "Our DFT code, HSE06 single point with band energies (28 atoms, 45 k-points, bands at 3 k-points): 7.2 min on 16 vCPUs (Intel Xeon).", "Our DFT code, r²SCAN single point with band energies (28 atoms, 72 k-points, bands at 4 k-points): 6 s on 16 vCPUs (AMD EPYC).", "Our DFT code, r²SCAN DFPT Γ-point phonons, permittivity and Born charges with their ground state (28 atoms, 54 k-points, further k-points of its own for the field's response): 3.5 min on 16 vCPUs (AMD EPYC).", "pydefect, finite-size charge corrections, 14 runs: 2 to 4 s each on 4 vCPUs, summing to 33 s.", "Its runs, timed or not, include those on the perfect crystal, and the semilocal search for the defect's structures."]}}